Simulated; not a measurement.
{"formula": "RuC4O4", "space_group": "Ibam", "property": "point defect", "of": {"defect": "N on O's site", "site": ["O", "8j", 0.0904, 0.4045, 0]}, "method": {"name": "r²SCAN+rVV10 supercell at one k-point, searched from several starting structures in PBEsol, corrected for its size, and set against HSE06's band edges", "program": "VASP 6.6.1, with our DFT code for the band edges and the permittivity, and pydefect 0.10.1 for the correction", "known_error": "Twenty-four acceptors' levels were 0.26 eV from measured ones on average, and mostly too deep, and localised holes were up to 0.8 eV too deep; formation energies were 0.5 eV off for Schottky and Frenkel pairs, nearly all in halides, and a like calculation of neutral oxygen vacancies was 0.8 eV off."}, "notes": ["Only the nearest neighbours are listed, so longer bonds may be left out. In such a compound of Ru, HSE06's gap may be too wide as well as too narrow, and the levels' depths err with it. The edges' error also passes into the formation energies of charged states, and of those with a shallow or localised carrier.", "The remaining notes are on the crystal's structure and ground state.", "The gap in r²SCAN+rVV10 is typically 20 to 30% too narrow, by our tests."], "caution": "Some of these results are doubtful; see the notes after them.", "structure": {"cell": {"a": 6.768, "b": 13.975, "c": 5.726}, "sites": [["Ru", "4c", 0, 0, 0], ["C", "8j", 0.1211, 0.1257, 0], ["C", "8j", 0.2578, 0.9403, 0], ["O", "8j", 0.0904, 0.4045, 0], ["O", "8j", 0.1923, 0.1998, 0]], "relaxed_in": "r²SCAN+rVV10", "starting_structure": "a calculated one from the Materials Project"}, "values": {"host_band_gap_eV": 3.11, "stable_charges": [0, -1], "further_charges_may_be_stable": true, "transition_levels": [{"charges": "0/-1", "above_valence_band_eV": 1.0, "below_conduction_band_eV": 2.11, "kind": "hole localised at the defect"}], "formation_energy_with_fermi_level_at_valence_band_top_eV": {"0": 1.76, "-1": 2.76}, "formation_energy_with_fermi_level_in_mid_gap_eV": 1.2, "growth_for_these_energies": {"favours_the_defect": "most", "chemical_potentials_from_elements_at_0_K_eV": {"N": -1.03, "O": -2.08}, "in_equilibrium_with": ["the phases into which the crystal would decompose, in its place", "elemental C", "N₂ gas at 1000 K and 1 bar", "solid CO₂ from the Materials Project"]}, "unpaired_electrons": {"0": 1, "-1": 0}}, "ground_state": {"method": "r²SCAN+rVV10", "program": "our DFT code", "energy_above_hull_meV_per_atom": 230, "magnetic_order": "none"}, "notes_on_the_results": {"notes": ["Charges from +1 to −1 were calculated, in a supercell of 90 atoms whose images lie 11.6 Å apart. There, at one mean-value k-point, away from Γ, VASP relaxed nine defect structures with PBEsol, and then, with r²SCAN+rVV10, the best at each charge that the defect held. A relaxation stops, often at its first step in the second functional, once it is predicted to gain under 4 meV more in the first or 8 meV in the second, and that gain is counted. One that runs out of steps may have up to 50 meV left. The size correction (after Kumagai and Oba) uses a static permittivity of 3.4 to 11.5 by axis. Of two sites it is on the one that is lowest at a charge of −1, by 0.09 eV in PBEsol. Its other charges were started only there, and on another site its levels may differ.", "Aligned by the mean electrostatic potential, HSE06's valence-band top lies 0.13 eV below r²SCAN+rVV10's, and its conduction-band bottom 0.53 eV above r²SCAN+rVV10's, whose gap is 2.45 eV with the supercell's settings. Unless it is said below, a deep level stays put while those edges move, so its depth changes by that edge's shift.", "At the level (0/−1) the hole is localised on and around one Ru (one with 4 C and 2 Ru neighbours). Its energy is taken from the orbital that it empties, in the distorted cell with that orbital filled, since r²SCAN would spread it out, and moves with the valence-band top from r²SCAN to HSE06. In our tests holes that spread this far over their neighbours came out 0.2 to 0.3 eV too deep in a cell of the usual size. It isn't known whether the defect can turn positive, since no starting structure put a second hole into the first one's distortion.", "At a charge of −1, it has 1 C at 1.17 Å, where O had 1 C at 1.14 Å. At a charge of 0 the defect has the localised hole. 30% of its orbital is on one Ru, with 26% in all on two more Ru and 7% on one N nearby. The first Ru's 4 bonds to C, of 1.90 to 2.05 Å, change by between −0.01 and +0.01 Å, and its 2 bonds to Ru, of 2.88 Å, shorten by between 0.02 and 0.05 Å.", "These energies put the crystal 230 meV per atom above its competing phases of other formulas, so it is taken as level with them, which narrows the chemical potentials' range or fixes them.", "The following capture's numbers are only for information, and aren't settled, since the carrier is loosely trapped, and in GaN such a one's emission came out 0.8 eV too low. At a charge of 0 the defect can capture an electron from the conduction-band bottom, which frees 2.11 eV. The atoms then move, by 4.4 amu^½ Å in mass-weighted distance, and give 0.43 eV to phonons, so the emission peaks at 1.68 eV. Of that relaxation, 0.17 eV is the correction for the cell's size, mostly for the ions' polarisation beyond it. The motion and its forces are only those within the cell. By the forces that set off that motion, the phonons' mean energy is 79 meV, and so the Huang–Rhys factor is 5.5. That makes the band 0.44 eV wide at half its height in the cold, and 0.46 eV at 300 K. The two states' parabolas cross 1.6 eV up, which is the classical barrier to capture without light. Any error in HSE06's gap passes into these energies.", "N₂ and O₂ are taken as no richer than at 1000 K and 1 bar, and all else is at 0 K. With the Fermi level less than 0.35 eV below the conduction-band bottom its energy is below zero, so it would form until it had pushed the Fermi level back. No growth is in equilibrium with so unstable a crystal. Its own atoms' chemical potentials are on average 0.23 eV higher than those that are used, and one element's may be many times that, which would shift the formation energies, but not the levels."]}, "run_times": {"this_property": ["Our DFT code, r²SCAN single point, 2 runs (18 atoms): 6 s (32 k-points) and 21 s (147 k-points) on 4 vCPUs.", "Our DFT code, r²SCAN single point with band energies (18 atoms, 32 k-points, bands at 62 k-points): 7 s on 16 vCPUs (AMD EPYC).", "Our DFT code, r²SCAN single point with band energies (18 atoms, 32 k-points, bands at 15 k-points): 20 s on 4 vCPUs (Intel Xeon).", "Our DFT code, HSE06 single point with band energies (18 atoms, 32 k-points, bands at 1 k-point): 43 s on 16 vCPUs (AMD EPYC).", "Our DFT code, r²SCAN single point with band energies (18 atoms, 75 k-points, bands at 4 k-points): 10 s on 4 vCPUs (Intel Xeon 6975P-C).", "Our DFT code, r²SCAN DFPT Γ-point phonons, permittivity and Born charges with their ground state (18 atoms, 72 k-points, further k-points of its own for the field's response): 41 s on 16 vCPUs (AMD EPYC).", "pydefect, finite-size charge corrections, 31 runs: 2 to 5 s each on 4 vCPUs (AMD EPYC), summing to 2.1 min.", "Its runs, timed or not, include those on the perfect crystal, and any on an element, but not those behind its hull of competing phases."]}}